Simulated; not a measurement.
{"formula": "LaSiAs3", "space_group": "Pna2_1", "property": "effective masses", "method": {"name": "r²SCAN without spin–orbit coupling or phonons, as the bare bands' conductivity masses, averaged over each edge's carriers at 300 K", "program": "The DFT code and BoltzTraP2 26.3.1"}, "notes": ["A carrier's mass is the harmonic mean over directions.", "The distance to the next band is the least at one k-point, among the states within 0.1 eV of the edge.", "Coordinates of k are in the reciprocal axes of the conventional cell."], "caution": "Some of these results are doubtful; see the notes after them.", "structure": {"cell": {"a": 6.126, "b": 26.546, "c": 5.998}, "sites": [["La", "4a", 0.0185, 0.091, 0.0006], ["La", "4a", 0.0192, 0.4026, 0.5], ["Si", "4a", 0.0642, 0.7942, 0.0808], ["Si", "4a", 0.1101, 0.2916, 0.0789], ["As", "4a", 0.0128, 0.3736, 0.998], ["As", "4a", 0.0234, 0.7888, 0.4718], ["As", "4a", 0.0227, 0.1233, 0.4979], ["As", "4a", 0.0714, 0.2851, 0.4704], ["As", "4a", 0.1993, 0.5021, 0.2139], ["As", "4a", 0.2011, 0.5021, 0.7936]], "relaxed_in": "r²SCAN", "starting_structure": "a calculated one from the Materials Project"}, "values": {"electron_mass_mₑ": 0.45, "electron_masses_by_direction_mₑ": {"along a": 0.19, "along c": 0.82, "along b": 16}, "electron_density_of_states_mass_mₑ": 1.0, "effective_density_of_conduction_states_at_300_K_per_cm3": 2.6e+19, "conduction_bottom_at": "zone-boundary point k = (0.5, 0, 0)", "distance_to_the_next_conduction_band_eV": 0.0, "hole_mass_mₑ": 0.68, "hole_masses_by_direction_mₑ": {"along a": 0.38, "along c": 0.63, "along b": 4.6}, "hole_density_of_states_mass_mₑ": 1.3, "effective_density_of_valence_states_at_300_K_per_cm3": 3.9e+19, "valence_top_at": "Γ", "distance_to_the_next_valence_band_eV": 0.0}, "ground_state": {"method": "r²SCAN", "program": "dft", "energy_above_hull_meV_per_atom": 5, "magnetic_order": "none"}, "notes_on_the_results": {"notes": ["Two bands meet at the conduction bottom, to within 5 meV.", "The gap of these bands, 0.13 eV, is well under HSE06's, 0.35, so a light band's mass is probably too light.", "The remaining notes are on the crystal's structure and ground state.", "Learned potentials relaxed some other structures of this formula and put them higher, and DFT didn't calculate them, so one may still be lower.", "In r²SCAN, a gap as narrow as this crystal's is often half the real one, or less."], "on_the_method": {"known_error": "These bands' gap is far from HSE06's, which our tests don't cover, and a light band's mass can then be off by a factor of two or more."}}, "run_times": {"this_property": ["r²SCAN single point with band energies, 7 runs (40 atoms, 24 k-points): from 21 s (bands at 1 k-point) to 8.8 min (bands at 320 k-points) on 16 vCPUs (AMD EPYC), summing to 31 min.", "BoltzTraP2, band interpolation and Boltzmann transport (40 atoms, 8 bands, 585 irreducible k-points): 6 s on 4 vCPUs (AMD EPYC).", "Together these used 8.2 vCPU-hours."]}}